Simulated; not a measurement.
{"formula": "MgHf2Co2", "space_group": "P4/mbm", "property": "relaxed structure and formation energy", "method": {"name": "r²SCAN", "program": "dft", "known_error": "On magnetic metals in our tests, it missed measured formation enthalpies by 0.08 eV per atom and volumes by 2% on average. Its competing phases and elements may have used any of our builds. Put on one zero, their energies agreed within 0.13 meV per atom in nine of ten, but about one magnetic run in fifty ended in another state."}, "notes": ["A learned potential took the relaxation's first steps, and DFT finished it. No distortion of lower symmetry was looked for, except any that an order of spins or orbitals brings, so the crystal may be unstable against one.", "The values with spin–orbit coupling rest on a further run, with no atom moved and the spins started along c. All the others leave it out.", "The hull is built from a list of measured and predicted phases of these elements, in the same method. Most of those were relaxed by a learned potential and then loosely by DFT, which in a few left the potential's cell as it was.", "In our tests the cohesive energies of 22 transition metals missed by 0.4 eV per atom on average, and a compound carries its elements' errors in proportion.", "The states at the Fermi level are averaged over about 0.1 eV.", "Our list of phases has no other structure of this formula, so none was compared.", "r²SCAN puts the magnetic metals Cr, Fe and Co too low in energy beside many of their compounds, so one that has been made can seem unstable, most of all where that element is among its competing phases. In our tests, the formation energies of CoSb, Co₂P, Zr₂Co, HfCo₂, FeGe, FeSi and Cr₃Si lay about 0.1 to 0.2 eV per atom above measured ones, but those of Pt's alloys with Cr or Fe (CrPt₃, FePt, FePt₃ and Fe₃Pt) lay about as far below.", "r²SCAN can give a metal moments that are too large, or that the real one lacks, and can choose the wrong order."], "structure": {"cell": {"a": 7.294, "c": 3.133}, "sites": [["Mg", "2a", 0, 0, 0], ["Hf", "4h", 0.1565, 0.6565, 0.5], ["Co", "4g", 0.3631, 0.8631, 0]], "relaxed_in": "r²SCAN", "before_relaxation": {"source": "a calculated one from the Alexandria database", "space_group": "P4/mbm", "cell": {"a": 7.297, "c": 3.138}, "sites": [["Mg", "2a", 0, 0, 0], ["Hf", "4h", 0.1559, 0.6559, 0.5], ["Co", "4g", 0.3628, 0.8628, 0]]}}, "values": {"formation_energy_eV_per_atom": -0.158, "energy_above_hull_meV_per_atom": 172, "cohesive_energy_eV_per_atom": 4.94, "band_gap_eV": 0.0, "states_at_fermi_level_per_eV_per_atom": 0.86, "unenhanced_sommerfeld_coefficient_mJ_per_K2_per_mol_of_atoms": 2.02, "density_g_per_cm3": 9.95, "volume_Å3_per_atom": 16.67, "magnetic_order": "antiferromagnetic", "kind_of_order_is_decided_in_this_method": true, "net_moment_μB_per_formula_unit": 0.0, "formation_energy_with_spin_orbit_eV_per_atom": -0.167, "band_gap_with_spin_orbit_eV": 0.0, "states_at_fermi_level_with_spin_orbit_per_eV_per_atom": 0.81, "dimensions_of_bonding": 3, "is_polar": false, "nearest_neighbours_Å": {"Hf–Co": 2.64, "Mg–Co": 2.83}, "neighbours": {"Mg": "4 Co at 2.83 Å, 2 Mg at 3.13 Å and 8 Hf at 3.17 Å", "Hf": "6 Co (2 at 2.64 and 4 at 2.66 Å), 3 Hf (2 at 3.13 and 1 at 3.23 Å) and 4 Mg at 3.17 Å", "Co": "6 Hf (2 at 2.64 and 4 at 2.66 Å), 3 Co (1 at 2.82 and 2 at 3.13 Å) and 2 Mg at 2.83 Å"}, "lowest_mixture_of_other_formulas": [{"formula": "HfCo", "space_group": "Pm-3m", "share_of_atoms": 0.8, "formation_energy_eV_per_atom": -0.412, "structure_is_from": "the Materials Project"}, {"formula": "Mg", "share_of_atoms": 0.2}], "energy_above_that_mixture_meV_per_atom": 172}, "notes_on_the_results": {"notes": ["The formation energy is relative to hcp Mg, hcp Hf and ferromagnetic fcc Co (lower in r²SCAN than its usual form)."]}, "run_times": {"relaxation_and_ground_state": ["The learned potential PET-OMat, first guess at the structure, which DFT may not use (10 atoms): 8 s on 4 vCPUs (Intel Xeon).", "r²SCAN single point, 9 runs: from 16 s (10 atoms, 192 k-points, light settings) to 89 s (10 atoms, 512 k-points, spin-polarised) on 4 vCPUs (Intel Xeon), summing to 7.1 min.", "r²SCAN single point, 6 runs (spin-polarised): from 12 s to 27 s (both of those: 20 atoms, 96 k-points, light settings) on 16 vCPUs, summing to 1.8 min.", "r²SCAN relaxation, 5 runs (spin-polarised): from 23 s (10 atoms, 216 k-points, 5 steps) to 55 s (10 atoms, 512 k-points, 4 steps) on 16 vCPUs, summing to 3.4 min.", "r²SCAN single point with band energies (10 atoms, 500 k-points, bands at 246 k-points, spin-polarised): 49 s on 16 vCPUs (Intel Xeon).", "r²SCAN single point with density of states (10 atoms, 108 k-points, 864-point k-mesh for the density of states, spin-polarised): 9 s on 16 vCPUs (AMD EPYC).", "r²SCAN+SOC single point with density of states (10 atoms, 108 k-points, 864-point k-mesh for the density of states): 50 s on 16 vCPUs (Intel Xeon).", "Together these used 2.4 vCPU-hours."]}}